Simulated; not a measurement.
{"material": "perovskite BaSnO₃, as a (001) film at +1% biaxial strain", "wanted": "its permittivity, soft modes and gap, as a capacitor's dielectric", "series": ["perovskite BaMO₃, as a (001) film at +1% biaxial strain: M changes", "perovskite BaSnO₃, as a (001) film under biaxial strain: the strain changes", "perovskite ASnO₃, as a (001) film at +1% biaxial strain: A changes"], "method": "Plane-wave PAW DFT in VASP 6.6.1 (a patched build, r10), at 0 K and without spin, in a neutral periodic cell, Ba₄Sn₄O₁₂. It has a cutoff of 600 eV, mostly the GW potentials, a correction for Pulay stress, and 16 k-points, moved a quarter of a step off Γ. The learned potential PET-MAD searched for distortions from 34 shaken starts, in 2 orientations, and PBEsol relaxed its lowest minimum. Each functional relaxed the atoms and the lattice itself, and went on downhill wherever a vibration at Γ was unstable, alone or with a strain, whose stiffness was taken from the learned potential. So only distortions with this cell's period were tried. The film is a bulk cell with no surfaces, which can stretch and shear out of its plane. Its strain is counted from the stress-free cell's lattice in the same functional, made cubic at its own volume, and is positive in tension. Force constants are by central differences: along all 57 directions in PBEsol, and along the soft and polar ones (10 in r²SCAN+rVV10 and 12 in the LDA) in the others, with PBEsol's between the rest. Optical permittivities and Born charges are by perturbation theory, which VASP doesn't have for meta-GGAs. So each permittivity that is labelled r²SCAN+rVV10 has that functional's structure and forces, but PBEsol's optical part and Born charges on that structure. For fields of 1 MV/cm, the atoms are relaxed at fixed strain under the field's forces on their zero-field Born charges, with the symmetry that the field leaves. Gaps are on a finer mesh through Γ. A hybrid's is for the r²SCAN+rVV10 structure, as PBEsol's gap there plus the hybrid's change from it on a coarse mesh. The dielectric-dependent hybrid is PBE0 with its share of exact exchange set to 1 over PBEsol's mean optical permittivity there. G₀W₀'s gap is likewise PBEsol's plus its change, from PBEsol's orbitals in the primitive cell, with full-frequency screening and the basis extrapolated from cutoffs of 250 and 400 eV. ", "definitions": "Permittivities are relative and at fixed strain, for one domain with classical ions at 0 K, and have no part from moving walls, hopping defects or carriers. a, b and c are the conventional axes of the ideal perovskite structure, as this cell deforms them. Where it shears them, values along a, b and c are along the three perpendicular directions that lie nearest to them. A mean is a third of the trace. A numerical range is for every force constant being 0.1 eV/Å² stiffer or softer, and a permittivity is given as over a value where a direction that carries a dipole is too flat to resolve. The permittivity between two fields is the change in electric displacement over the change in field, each applied to the relaxed cell. An axis's soft mode is the lowest transverse vibration that gives at least a tenth of the ions' permittivity along it, or else the one that gives most. Where several give about a tenth, a slight change in the forces can change which that is. Even with no strain, a film's plane can split equal vibrations, and so their share. A negative frequency is an imaginary one. A polar distortion is one that allows a polarisation which the ions on their ideal sites wouldn't, and may be only a dopant's off-centring. Shifts are from the nearest ideal sites, less the anions' mean shift. Their polarisation has no part from the electrons, and includes that of the atoms that move around a dopant or vacancy, which isn't ferroelectricity. Space groups hold within 0.012 Å, and coordinations are Hoppe's effective ones. A cell's framework is the bonds of the cations on Sn's sites, up to 1.3 times each one's mean length. The cell counts as its phase while it keeps most of the ideal framework's bonds, gains few others, and keeps roughly its shape, so it may be tilted, distorted, or rebuilt around a dopant.", "known_errors": ["Against measurements, where the first method is judged by marks that were set beforehand. In these checks alone, a cell with any polar distortion counts as having a 1/ε of 0, since none of the measured crystals is ferroelectric.", "1/ε of zirconates, hafnates, scandates and like perovskites at room temperature, in r²SCAN+rVV10, PBEsol and the LDA: 22 values are off by a mean 10%, 13% and 11%, or with signs −2.5%, −8% and −2.3% (mark 20%). That passes.", "1/ε between undoped oxides or their axes, in r²SCAN+rVV10, PBEsol and the LDA: 20 changes are off by 23%, 24% and 26% of their mean size (mark 50%); the sign is right in 20, 20 and 20 of 20 (mark 80%). That passes. Scored again afterwards, with each polar cell's own permittivity: 20 changes are off by 24%, 26% and 26% of their mean size; the sign is right in 20, 19 and 20 of 20.", "Anatase's soft mode under strain, with no measurement on strained rutile, in r²SCAN+rVV10, PBEsol and the LDA: 3 changes are off by 113%, 121% and 62% of their mean size (mark 50%); the sign is right in 3, 3 and 3 of 3 (mark 100%). That misses.", "The permittivity in a field has no check against measurements for such oxides.", "Undoped oxides' soft modes at room temperature, in r²SCAN+rVV10, PBEsol and the LDA: 11 values are off by a mean 17%, 27% and 15%, or with signs −14%, −27% and −9% (mark 15%). That misses.", "Lattice constants from rutile to RuO₂, IrO₂ and SnO₂, in r²SCAN+rVV10, PBEsol and the LDA: 6 changes are off by 10%, 17% and 16% of their mean size (mark 20%); the sign is right in 6, 6 and 6 of 6 (mark 100%). That passes.", "Undoped oxides' lattice constants at room temperature, in r²SCAN+rVV10, PBEsol and the LDA: 12 values are off by a mean 0.2%, 0.3% and 1.2%, or with signs −0.2%, −0.3% and −1.2% (mark 0.5%). That passes.", "Undoped oxides' optical permittivity, which for the first method is PBEsol's on its structure, in r²SCAN+rVV10, PBEsol and the LDA: 7 values are off by a mean 15%, 16% and 15%, or with signs 15%, 16% and 15% (mark 10%). That misses.", "Undoped oxides' gaps, mostly optical ones, in HSE06, the dielectric-dependent hybrid, r²SCAN+rVV10, PBEsol and the LDA: 18 values are off by a mean 8%, 6%, 29%, 42% and 40%, or with signs −2.6%, 3.0%, −29%, −42% and −40% (mark 10%); 11 changes are off by 38%, 20%, 38%, 48% and 43% of their mean size (mark 50%); the sign is right in 10, 11, 10, 9 and 10 of 11 (mark 80%). That passes.", "A ferroelectric cell's permittivity is that of one frozen domain. So a dopant or strain that makes it more polar can lower it here, and yet raise it at room temperature, by bringing the Curie point nearer. No such permittivity has a check against measurements.", "A finer k-mesh moved a soft mode's force constant by up to 0.1 eV/Å² in rutile, anatase and SrTiO₃, which is about 3% of a permittivity of 100, and 30% of one of 1,000. Equivalent axes can differ by as much. Four cases were repeated whole on finer meshes, which moved their gaps by under 1%.", "In the first 63 repeats in Quantum ESPRESSO, with other potentials, PBEsol's 1/ε differed by a median 3%. Soft crystals differed more: KTaO₃'s permittivity was about 330 here and 2,500 there, and BaO's 109 and 75.", "The learned potential slightly favours polar forms. Of the first 135 cells that were searched again from another seed, two ended lower, by 1 and 4 meV per formula unit. "], "doubts": ["Some of these results are doubtful; see the notes after them."], "static_permittivity_normal_to_the_film": {"r²SCAN+rVV10": 17.7, "PBEsol": 20.4, "LDA": 19.3}, "static_permittivity_along_a_b_c": {"r²SCAN+rVV10": [20.3, 20.3, 17.7], "PBEsol": [22.6, 23.6, 20.4], "LDA": [21.5, 22.2, 19.3]}, "mean_static_permittivity": {"r²SCAN+rVV10": 19.4, "PBEsol": 22.2, "LDA": 21.0}, "optical_permittivity_along_a_b_c": {"PBEsol on the r²SCAN+rVV10 structure": [5.07, 5.07, 5.03], "PBEsol": [5.1, 5.13, 5.08], "LDA": [4.88, 4.89, 4.85]}, "normal to the film": {"static_permittivity's_numerical_range": {"r²SCAN+rVV10": [17.4, 17.9], "PBEsol": [20.0, 20.8], "LDA": [19.0, 19.6]}, "permittivity_between_fields_of_±1_MV_per_cm": {"r²SCAN+rVV10": 17.7, "PBEsol": 20.4, "LDA": 19.3}, "polarisation_gained_in_each_field_uC_per_cm2": {"r²SCAN+rVV10": [1.47, 1.47], "PBEsol": [1.71, 1.71], "LDA": [1.62, 1.62]}, "energy_stored_in_each_field_J_per_cm3": {"r²SCAN+rVV10": [0.74, 0.74], "PBEsol": [0.86, 0.86], "LDA": [0.81, 0.81]}}, "soft_mode_along_a_b_c_per_cm": {"r²SCAN+rVV10": [130, 130, 131], "PBEsol": [124, 121, 121], "LDA": [129, 126, 127]}, "its_share_of_the_ions'_permittivity": {"r²SCAN+rVV10": [0.36, 0.36, 0.37], "PBEsol": [0.36, 0.39, 0.4], "LDA": [0.36, 0.38, 0.39]}, "the_cell's_lowest_and_highest_optical_vibration_per_cm": {"PBEsol": [-15, 717]}, "gap_eV": {"r²SCAN+rVV10": 1.44, "PBEsol": 0.88, "LDA": 1.11, "HSE06": 2.44, "dielectric-dependent hybrid": 2.66, "G₀W₀": 2.45}, "dielectric-dependent_hybrid's_share_of_exact_exchange": 0.198, "space_group": {"r²SCAN+rVV10": "P4/mmm", "PBEsol": "Fmmm", "LDA": "Fmmm"}, "a_b_c_A": {"r²SCAN+rVV10": [4.162, 4.162, 4.097], "PBEsol": [4.164, 4.164, 4.094], "LDA": [4.126, 4.126, 4.058]}, "angles_deg": {"r²SCAN+rVV10": [90.0, 90.0, 90.0], "PBEsol": [90.0, 90.0, 90.0], "LDA": [90.0, 90.0, 90.0]}, "volume_per_formula_unit_A3": {"r²SCAN+rVV10": 70.97, "PBEsol": 70.97, "LDA": 69.09}, "mean_polar_shift_of_Sn_along_a_b_c_A": {"r²SCAN+rVV10": [0.0, 0.0, 0.0], "PBEsol": [0.0, 0.0, 0.0], "LDA": [0.0, 0.0, 0.0]}, "mean_angle_at_the_anions_that_join_octahedra_deg": {"r²SCAN+rVV10": 180.0, "PBEsol": 174.4, "LDA": 175.2}, "saddles_that_it_left": {"PBEsol": ["P4/mmm, with a vibration of 65i per cm, for a gain of 2.85 meV per formula unit"]}, "as_a_film": {"normal_along_a_b_c": [0.0, 0.0, 1.0], "mean_stress_in_the_plane_GPa": {"r²SCAN+rVV10": 3.2, "PBEsol": 2.7, "LDA": 3.1}, "energy_over_the_stress-free_cell_meV_per_formula_unit": {"r²SCAN+rVV10": 14.1, "PBEsol": 11.8, "LDA": 13.1}}, "what_explains_them_in_r²SCAN+rVV10": {"by_element": {"Ba": {"mean_bond_A": 2.927, "shortest_bond_A": 2.92, "coordination": 12.0, "largest_shift_A": 0.0, "mean_PBEsol_born_charge_along_a_b_c_e": [2.77, 2.77, 2.78]}, "Sn": {"mean_bond_A": 2.069, "shortest_bond_A": 2.048, "coordination": 6.0, "largest_shift_A": 0.0, "mean_PBEsol_born_charge_along_a_b_c_e": [4.47, 4.47, 4.43]}, "O": {"largest_shift_A": 0.0, "mean_PBEsol_born_charge_along_a_b_c_e": [-2.41, -2.41, -2.4]}}, "framework's_bonds": {"ideal": 24, "lost": 0, "new": 0}, "valence_edge": {"over_the_mean_potential_at_the_oxygen_cores_eV": 121.91, "elements'_shares": {"O": 0.99}}, "conduction_edge": {"over_the_mean_potential_at_the_oxygen_cores_eV": 123.34, "elements'_shares": {"Sn": 0.71, "O": 0.29}}}, "changes": {"from": "perovskite BaSnO₃, as a (001) film at 0% biaxial strain", "1000 over the static permittivity normal to the film": {"r²SCAN+rVV10": 2.0, "PBEsol": 2.9, "LDA": 3.0, "methods_agree_on_the_sign": "yes"}, "1000 over the mean static permittivity": {"r²SCAN+rVV10": -3.1, "PBEsol": -1.5, "LDA": -1.4, "methods_agree_on_the_sign": "yes"}, "the permittivity between fields of ±1 MV/cm normal to the film": {"r²SCAN+rVV10": -0.6, "PBEsol": -1.2, "LDA": -1.2, "methods_agree_on_the_sign": "yes"}, "the gap, in eV": {"r²SCAN+rVV10": -0.18, "PBEsol": -0.08, "LDA": -0.1, "HSE06": -0.19, "dielectric-dependent hybrid": -0.24, "G₀W₀": -0.25, "methods_agree_on_the_sign": "yes"}}, "r²SCAN+rVV10_structure": {"cell_A": [[4.162, 4.162, 0.0], [4.162, -4.162, 0.0], [0.0, 0.0, -8.193]], "fractional_positions": {"Ba": "0.0000 0.0000 0.5000; 0.0000 0.0000 0.0000; 0.5000 0.5000 0.5000; 0.5000 0.5000 0.0000", "Sn": "0.0000 0.5000 0.7500; 0.0000 0.5000 0.2500; 0.5000 0.0000 0.7500; 0.5000 0.0000 0.2500", "O": "0.0000 0.5000 0.5000; 0.0000 0.5000 0.0000; 0.2500 0.2500 0.7500; 0.5000 0.0000 0.5000; 0.2500 0.2500 0.2500; 0.5000 0.0000 0.0000; 0.2500 0.7500 0.7500; 0.2500 0.7500 0.2500; 0.7500 0.2500 0.7500; 0.7500 0.7500 0.7500; 0.7500 0.2500 0.2500; 0.7500 0.7500 0.2500"}}, "notes_on_the_results": {"doubts": ["In PBEsol and the LDA a vibration is so flat that the space group, and the directions of any tilts or polarisation, aren't settled.", "In PBEsol the gap is under 1 eV, where a functional's error in it weighs heavily on the permittivity."]}, "run_times": ["a search with the learned potential PET-MAD, 2 runs (20 atoms): 60 to 73 s each on 16 vCPUs (AMD EPYC).", "PBEsol relaxation in VASP, 6 runs (20 atoms): 111 to 409 s each on 16 vCPUs (AMD EPYC, Intel Xeon).", "PBEsol forces on displaced atoms in VASP, 4 runs (20 atoms): 360 to 1,056 s each on 16 vCPUs (AMD EPYC).", "r²SCAN+rVV10 relaxation in VASP, 2 runs (20 atoms): 1,309 to 1,662 s each on 16 vCPUs (AMD EPYC).", "PBEsol permittivity and Born charges by perturbation theory in VASP, 3 runs (20 atoms): 938 to 1,086 s each on 16 vCPUs (AMD EPYC).", "r²SCAN+rVV10 forces on displaced atoms in VASP, 4 runs (20 atoms): 526 to 1,218 s each on 16 vCPUs (AMD EPYC).", "r²SCAN+rVV10 relaxation under constant forces in VASP (20 atoms): 486 s on 16 vCPUs (Intel Xeon).", "r²SCAN+rVV10 levels on a fine mesh in VASP (20 atoms): 393 s on 16 vCPUs (AMD EPYC).", "PBEsol relaxation under constant forces in VASP (20 atoms): 240 s on 16 vCPUs (AMD EPYC).", "PBEsol levels on a fine mesh in VASP, 3 runs (20 atoms): 127 to 187 s each on 16 vCPUs (AMD EPYC, Intel Xeon).", "LDA relaxation in VASP, 2 runs (20 atoms): 283 to 349 s each on 16 vCPUs (AMD EPYC).", "LDA forces on displaced atoms in VASP, 2 runs (20 atoms): 316 to 438 s each on 16 vCPUs (AMD EPYC, Intel Xeon).", "LDA permittivity and Born charges by perturbation theory in VASP (20 atoms): 801 s on 16 vCPUs (AMD EPYC).", "LDA relaxation under constant forces in VASP (20 atoms): 107 s on 16 vCPUs (Intel Xeon).", "LDA levels on a fine mesh in VASP (20 atoms): 131 s on 16 vCPUs (Intel Xeon).", "HSE06 single point in VASP, 2 runs (20 atoms): 479 to 538 s each on 32 vCPUs (AMD EPYC).", "dielectric-dependent hybrid single point in VASP (20 atoms): 533 s on 32 vCPUs (AMD EPYC).", "PBEsol levels corrected by G₀W₀ in VASP (5 atoms): 1,181 s on 32 vCPUs (AMD EPYC)."]}